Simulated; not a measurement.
{"formula": "Ca3BiSb", "space_group": "Pmmn", "property": "effective masses", "method": {"name": "r²SCAN+rVV10 without spin–orbit coupling or phonons, as the bare bands' conductivity masses, averaged over each edge's carriers at 300 K", "program": "The DFT code and BoltzTraP2 26.3.1", "known_error": "Without spin–orbit coupling, masses in compounds of Tl, Pb, Bi, Po or At can be far off, and in our tests on two lead chalcogenides were about four times the measured ones or more."}, "notes": ["A carrier's mass is the harmonic mean over directions.", "The distance to the next band is the least at one k-point, among the states within 0.1 eV of the edge.", "Spin–orbit coupling on its heavy atoms can change the masses markedly.", "Coordinates of k are in the reciprocal axes of the conventional cell.", "The remaining notes are on the crystal's structure and ground state.", "Without spin–orbit coupling, the gap in r²SCAN+rVV10 of a compound of Pb, Bi or Po can be far wider than the real one, as it is in PbTe and Bi₂Te₃.", "With spin–orbit coupling a gap in r²SCAN+rVV10 is usually too narrow, so it needn't be nearer the real one than the gap without."], "values": {"electron_mass_mₑ": 0.73, "electron_masses_by_direction_mₑ": {"along c": 0.38, "along a": 0.81, "along b": 4.6}, "electron_density_of_states_mass_mₑ": 2.3, "effective_density_of_conduction_states_at_300_K_per_cm3": 8.6e+19, "conduction_bottom_at": "near k = (0.47, 0.25, 0.5)", "distance_to_the_next_conduction_band_eV": 0.0, "hole_mass_mₑ": 0.34, "hole_masses_by_direction_mₑ": {"along b": 0.15, "along c": 0.74, "along a": 1.3}, "hole_density_of_states_mass_mₑ": 0.49, "effective_density_of_valence_states_at_300_K_per_cm3": 8.5e+18, "valence_top_at": "Γ", "distance_to_the_next_valence_band_eV": 0.49}, "structure": {"origin_choice": 2, "cell": {"a": 4.706, "b": 7.545, "c": 9.397}, "sites": [["Ca", "2a", 0.25, 0.25, 0.0648], ["Ca", "4e", 0.25, 0.0154, 0.6735], ["Bi", "2b", 0.25, 0.75, 0.1477], ["Sb", "2a", 0.25, 0.25, 0.3949]], "relaxed_in": "r²SCAN+rVV10", "starting_structure": "a calculated one from the Alexandria database"}, "ground_state": {"method": "r²SCAN+rVV10", "program": "dft", "energy_above_hull_meV_per_atom": 23, "magnetic_order": "none"}, "run_times": {"this_property": ["r²SCAN+rVV10 single point with band energies, 6 runs (10 atoms, 72 k-points): from 11 s (bands at 40 k-points) to 29 s (bands at 243 k-points) on 16 vCPUs (AMD EPYC), summing to 1.8 min.", "r²SCAN+rVV10 single point with band energies (10 atoms, 72 k-points, bands at 1 k-point): 12 s on 4 vCPUs (AMD EPYC).", "BoltzTraP2, band interpolation and Boltzmann transport (10 atoms, 3 bands, 674 irreducible k-points): 13 s on 4 vCPUs (AMD EPYC).", "Together these used 31 vCPU-minutes."]}}